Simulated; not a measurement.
{"formula": "CoF3", "space_group": "I4/mcm", "property": "refractive index and optical absorption", "method": {"name": "r²SCAN+U by independent particles, moved to HSE06's gap, without excitons, local fields, phonons or spin–orbit coupling", "program": "dft", "known_error": "We have no test on magnets, and in our tests on 54 other crystals with direct gaps over 1.2 eV, it missed the refractive index measured below the gap by 3% on average."}, "notes": ["In a magnet one shift for all transitions is crude, and those within an ion's own shell, which colour many such crystals, are missing.", "The onsets share the error of HSE06's gap. In our tests on 44 magnetic insulators of 3d metals, HSE06 missed the measured gap, mostly an edge of absorption, by 0.7 eV on average, and was usually too wide.", "The remaining notes are on the crystal's structure and ground state.", "In our tests on five chlorides and bromides, the gap in r²SCAN with a U was up to 1.5 eV too narrow. We have tested no fluoride, whose gap may be several eV too narrow.", "r²SCAN+U can choose the wrong magnetic order, or give one to a crystal that really has none."], "structure": {"cell": {"a": 5.371, "c": 15.316}, "sites": [["Co", "8g", 0, 0.5, 0.125], ["F", "4b", 0, 0.5, 0.25], ["F", "4d", 0, 0.5, 0], ["F", "16l", 0.2424, 0.7424, 0.125]], "relaxed_in": "r²SCAN+U (U = 2.3 eV on Co)", "starting_structure": "a calculated one from the Materials Project"}, "values": {"refractive_index_at_long_wavelengths": 1.62, "electronic_permittivity": 2.64, "refractive_index_at_589_nm": 1.67, "refractive_index_at_589_nm_by_polarisation": {"across c": 1.68, "along c": 1.63}, "birefringence_at_long_wavelengths": 0.048, "birefringence_at_589_nm": 0.054, "abbe_number": 20, "onset_of_direct_absorption_at_1_per_μm_eV": 4.28, "onset_above_band_gap_eV": 0.13, "onset_of_direct_absorption_at_10_per_μm_eV": 4.92, "direct_absorption_at_589_nm_per_μm": 0, "efficiency_of_an_ideal_solar_cell_0.5_μm_thick_by_direct_absorption_percent": 0.0}, "measured": ["Measured on CoF3 (R-3c): refractive index 1.726 (at 589 nm, greatest principal value).", "Measured on CoF3 (R-3c): refractive index 1.703 (at 589 nm, in the basal plane).", "Measured on CoF3 (R-3c): refractive index 1.726 (at 589 nm, along c).", "Measured on CoF3 (R-3c): refractive index 1.703 (at 589 nm, middle principal value)."], "ground_state": {"method": "r²SCAN+U", "program": "dft", "energy_above_hull_meV_per_atom": 18, "magnetic_order": "antiferromagnetic"}, "notes_on_the_results": {"notes": ["Every transition is moved up by 1.63 eV, which makes the least direct gap 4.16 eV, as in HSE06. That is also its band gap.", "The transition across r²SCAN+U's least direct gap is forbidden or nearly so: its Kane energy 2|p|²/m is under 0.01 eV. The first transition at that point whose mean Kane energy is 1 eV or more lies 1.43 eV higher.", "The polarisations' onsets lie close together: their spread, from where one reaches 1 per μm to where all do, is 0.04 eV.", "Up to 11 eV, the mean ε₂, smoothed, has peaks of 5.9 at 5.7 eV, 3.0 at 6.8 eV, 0.78 at 8.8 eV and 0.60 at 10.2 eV.", "The remaining notes are on the crystal's structure and ground state.", "The crystal lies 18 meV per atom above another structure of this formula, in space group C2/c."]}, "run_times": {"this_property": ["HSE06 single point with band energies (32 atoms, 16 k-points, bands at 3 k-points, spin-polarised): 79 s on 16 vCPUs (AMD EPYC).", "r²SCAN+U single point with independent-particle optics, 2 runs (32 atoms, 100 k-points, spin-polarised): 38 s (1 k-point for the optics, 90 empty bands) and 21 min (135 empty bands) on 16 vCPUs (AMD EPYC).", "Together these used 6.2 vCPU-hours."]}}